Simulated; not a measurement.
{"formula": "Zn2BeO3", "space_group": "Imm2", "property": "point defect", "of": {"defect": "Al on Zn's site"}, "method": {"name": "r²SCAN supercell at one k-point, searched from several starting structures in PBEsol, relaxed in VASP, given its energies by single points in our DFT code, corrected for its size, and set against HSE06's band edges", "program": "VASP 6.6.1 for the supercells' structures, with our DFT code for their energies, our DFT code for the band edges and the permittivity, and pydefect 0.10.1 for the correction", "known_error": "Twenty donors' levels were 0.15 eV from measured ones on average, but the seven deeper than 0.1 eV were 0.4 off and the worst 1.4; formation energies were 0.5 eV off for Schottky and Frenkel pairs, nearly all in halides, and a like calculation of neutral oxygen vacancies was 0.8 eV off. All those tests but the oxygen vacancies' had VASP's energies for the supercells, and not our DFT code's. The cells weren't relaxed again in our DFT code, which would usually change the energies only slightly."}, "notes": ["Charges from +1 to −1 were calculated, in a supercell of 96 atoms whose images lie 10.6 Å apart. There, at one mean-value k-point, away from Γ, VASP relaxed ten defect structures with PBEsol, and then, with r²SCAN, the best at each charge that the defect held. A relaxation stops, often at its first step in the second functional, once it is predicted to gain under 4 meV more in the first or 8 meV in the second, and that gain is counted. One that runs out of steps may have up to 50 meV left. The size correction (after Kumagai and Oba) uses a static permittivity of 8.0 to 10.5 by axis.", "The remaining notes are on the crystal's structure and ground state.", "The gap of an oxide of Zn, Cd, In or tetravalent Sn in r²SCAN is often half the real one."], "caution": "Some of these results are doubtful; see the notes after them.", "values": {"host_band_gap_eV": 3.57, "stable_charges": [1, 0], "further_charges_may_be_stable": true, "transition_levels": [{"charges": "+1/0", "above_valence_band_eV": 3.52, "below_conduction_band_eV": 0.06, "kind": "shallow donor"}], "formation_energy_with_fermi_level_at_valence_band_top_eV": {"+1": -2.32, "0": 1.2}, "formation_energy_with_fermi_level_in_mid_gap_eV": -0.53, "growth_for_these_energies": {"favours_the_defect": "most", "chemical_potentials_from_elements_at_0_K_eV": {"Al": -3.59, "Zn": 0.0}, "in_equilibrium_with": ["the phases into which the crystal would decompose, in its place", "elemental Zn", "solid ZnO from the Materials Project", "solid ZnAl₂O₄ from the Materials Project"]}}, "structure": {"cell": {"a": 2.985, "b": 9.104, "c": 4.371}, "sites": [["Zn", "4d", 0, 0.3382, 0], ["Be", "2a", 0, 0, 0.0028], ["O", "2b", 0, 0.5, 0.298], ["O", "4d", 0, 0.1483, 0.2114]], "relaxed_in": "r²SCAN", "starting_structure": "a calculated one from the Alexandria database"}, "ground_state": {"method": "r²SCAN", "program": "our DFT code", "energy_above_hull_meV_per_atom": 64, "magnetic_order": "none"}, "notes_on_the_results": {"notes": ["Aligned by the mean electrostatic potential, HSE06's valence-band top lies 0.93 eV below r²SCAN's, and its conduction-band bottom 0.32 eV above r²SCAN's, whose gap is 2.33 eV with the supercell's settings. Unless it is said below, a deep level stays put while those edges move, so its depth changes by that edge's shift.", "The formation energies and levels are from single points in our DFT code with r²SCAN, at the same k-point, on the structures that VASP relaxed: the perfect cell's and the defect's at a charge of +1. The elements' energies are our DFT code's too, as the chemical potentials are. The structures, the spins, the orbitals that decide which states count and the band masses are VASP's. So are r²SCAN's own gap and band edges above.", "The level (+1/0) is shallow: no deeper state of its electron was found by a search that began in PBEsol, and a hydrogen-like model with a calculated band mass of 0.32 free-electron masses binds it by roughly 0.055 eV.", "At a charge of +1, it has 4 O at 1.78 Å, where Zn had 4 O at 1.96 Å.", "These energies put the crystal 64 meV per atom above its competing phases of other formulas, so it is taken as level with them, which narrows the chemical potentials' range or fixes them.", "At a charge of −1 the extra electrons spread widely from each of the search's usual starting structures that settled in PBEsol, whose conduction band lies too low. So four distorted starting structures were relaxed again at a k-point where that band lies 1.07 eV higher. None gave a settled structure with those electrons localised in the gap. A DX centre isn't ruled out.", "O₂ is taken as no richer than at 1000 K and 1 bar, and all else is at 0 K. With the Fermi level less than 2.32 eV above the valence-band top its energy is below zero, so it would form until it had pushed the Fermi level back. No growth is in equilibrium with so unstable a crystal. Its own atoms' chemical potentials are on average 0.06 eV higher than those that are used, and one element's may be many times that, which would shift the formation energies, but not the levels.", "Only the nearest neighbours are listed, so longer bonds may be left out. HSE06 often makes so wide a gap too narrow, by a few tenths of an eV or, in the widest, by over 2 eV, so levels may lie further from one edge or both than is given, and one just inside the true gap may be missed. The edges' error also passes into the formation energies of charged states, and of those with a shallow or localised carrier."]}, "run_times": {"this_property": ["Our DFT code, r²SCAN single point, 3 runs: from 5 s (6 atoms, 144 k-points) to 30 s (96 atoms, 1 k-point, charged cell) on 4 vCPUs (Intel Xeon), summing to 61 s.", "Our DFT code, HSE06 single point (6 atoms, 144 k-points): 10 s on 16 vCPUs (AMD EPYC).", "Our DFT code, r²SCAN single point with band energies (6 atoms, 384 k-points, bands at 4 k-points): 4 s on 4 vCPUs (AMD EPYC).", "Our DFT code, r²SCAN DFPT Γ-point phonons, permittivity and Born charges with their ground state (6 atoms, 243 k-points, further k-points of its own for the field's response): 36 s on 4 vCPUs (Intel Xeon 6975P-C).", "pydefect, finite-size charge corrections, 9 runs: 2 to 3 s each on 4 vCPUs (AMD EPYC), summing to 24 s.", "Its runs, timed or not, include those on the perfect crystal, and any on an element, but not those behind its hull of competing phases."]}}